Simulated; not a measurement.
{"formula": "AlPoI", "space_group": "P2_1/c", "property": "relaxed structure and formation energy", "method": {"name": "r²SCAN+rVV10", "program": "our DFT code", "known_error": "On layered crystals in our tests, it missed measured formation enthalpies by 0.08 eV per atom and volumes by 1.9% on average."}, "notes": ["A learned potential took the relaxation's first steps, and DFT finished it. No distortion of lower symmetry was looked for, except any that an order of spins or orbitals brings, so the crystal may be unstable against one.", "The values with spin–orbit coupling rest on a further run, with no atom moved. All the others leave it out. In our tests on six compounds, our DFT code and VASP differed by 0.01 eV per atom on average in the coupling's effect on the formation energy.", "The hull is built from a list of measured and predicted phases of these elements, in the same method. Most of those were relaxed by a learned potential and then loosely by DFT, which in a few left the potential's cell as it was.", "Without spin–orbit coupling, which lowers free atoms of Tl, Pb, Bi and Po, the cohesive energy is too high.", "The density takes Po's mass number as 209.", "Rough estimates, from structures that learned potentials relaxed, put some other structures of this formula higher, and DFT didn't calculate them.", "Nearly all the compounds of Po from which the hull is built are copies of like elements' compounds, so a missing competing phase is likelier than usual.", "Polonium has no stable isotope, so this crystal is radioactive.", "Without spin–orbit coupling, the gap in r²SCAN+rVV10 of a compound of Pb, Bi or Po can be far wider than the real one, as it is in PbTe and Bi₂Te₃.", "With spin–orbit coupling a gap in r²SCAN+rVV10 is usually too narrow, so it needn't be nearer the real one than the gap without."], "values": {"formation_energy_eV_per_atom": -0.509, "energy_above_hull_meV_per_atom": 0, "cohesive_energy_eV_per_atom": 3.06, "band_gap_eV": 2.55, "gap_is_direct": true, "least_direct_gap_eV": 2.55, "density_g_per_cm3": 5.38, "volume_Å3_per_atom": 37.31, "magnetic_order": "none", "formation_energy_with_spin_orbit_eV_per_atom": -0.433, "band_gap_with_spin_orbit_eV": 1.94, "least_direct_gap_with_spin_orbit_eV": 1.95, "dimensions_of_bonding": 2, "is_polar": false, "nearest_neighbours_Å": {"Al–I": 2.53, "Al–Po": 2.74}, "neighbours": {"Al": "1 I at 2.53 Å and 3 Po (1 at 2.74, 1 at 2.76 and 1 at 2.77 Å)", "Po": "3 Al (1 at 2.74, 1 at 2.76 and 1 at 2.77 Å)", "I": "1 Al at 2.53 Å"}, "shortest_distances_of_other_pairs_Å": {"Al–Al": 3.52}, "lowest_mixture_of_other_formulas": [{"formula": "Al2Po3", "space_group": "P2_1/c", "share_of_atoms": 0.556, "formation_energy_eV_per_atom": -0.274, "structure_is_by_analogy": true}, {"formula": "AlI3", "space_group": "P2_1/c", "share_of_atoms": 0.444, "formation_energy_eV_per_atom": -0.735, "structure_is_from": "the Materials Project"}], "energy_above_that_mixture_meV_per_atom": -30}, "structure": {"cell": {"a": 8.216, "b": 7.475, "c": 8.167, "beta": 116.8}, "sites": [["Al", "4e", 0.0534, 0.193, 0.411], ["Po", "4e", 0.1704, 0.6542, 0.9201], ["I", "4e", 0.3454, 0.1386, 0.1033]], "relaxed_in": "r²SCAN+rVV10", "before_relaxation": {"source": "a guess, made by putting other elements into another crystal's structure, with its cell estimated from like compounds, by learned potentials and a fit to DFT's volumes", "space_group": "P2_1/c", "cell": {"a": 8.564, "b": 7.505, "c": 8.207, "beta": 117.07}, "sites": [["Al", "4e", 0.0599, 0.1902, 0.411], ["Po", "4e", 0.1548, 0.6605, 0.9204], ["I", "4e", 0.3422, 0.1481, 0.1076]]}}, "notes_on_the_results": {"notes": ["The strongest bonds, judged by their lengths, form layers, and the shortest contact between those is Po–I at 4.13 Å.", "The formation energy is relative to fcc Al, simple cubic Po and solid I₂.", "The relaxed crystal is itself among the listed phases, one built by analogy with a form of InTeI.", "No moments survive from a start with parallel spins.", "The band gap is direct, at Γ."]}, "run_times": {"relaxation_and_ground_state": ["The learned potential PET-MAD, first guess at the structure, which DFT may not use (12 atoms): 9 s on 4 vCPUs (AMD EPYC).", "Our DFT code, r²SCAN+rVV10 single point, 2 runs (12 atoms): 28 s (16 k-points) and 1.7 min (3×3×3 k-mesh, spin-polarised) on 4 vCPUs (Intel Xeon).", "Our DFT code, r²SCAN+rVV10 relaxation, 2 runs (12 atoms): 36 s (90 k-points, 2 steps) and 2.9 min (3×3×3 k-mesh, 20 steps) on 16 vCPUs (Intel Xeon).", "Our DFT code, r²SCAN+rVV10 single point with band energies, 2 runs (12 atoms, 3×3×3 k-mesh): 15 s (bands at 20 k-points) and 27 s (bands at 73 k-points) on 16 vCPUs (Intel Xeon).", "Our DFT code, r²SCAN+rVV10+SOC single point with band energies, 2 runs (12 atoms, 16 k-points): 75 s (bands at 12 k-points) and 21 min (with a search for the band edges over many further k-points) on 16 vCPUs (Intel Xeon).", "Together these used 7.2 vCPU-hours."]}}